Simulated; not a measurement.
{"formula": "MnCmOTe2", "space_group": "C2/m", "property": "relaxed structure and formation energy", "method": {"name": "r²SCAN", "program": "dft", "known_error": "On compounds of Pa to Cm in our tests, with or without rVV10, it missed over 50 measured formation enthalpies by 0.07 to 0.08 eV per atom and 147 volumes by 2.2% on average."}, "notes": ["DFT took every step of the relaxation. No distortion of lower symmetry was looked for, except any that an order of spins or orbitals brings, so the crystal may be unstable against one.", "The values with spin–orbit coupling rest on a further run, with no atom moved and the spins started along c. All the others leave it out. With Pa to Cm we haven't tested the coupling's effect on the formation energy against measurement, and it can differ much between functionals and between programs.", "The hull is built from a list of measured and predicted phases of these elements, in the same method. Most of those were relaxed by a learned potential and then loosely by DFT, which in a few left the potential's cell as it was.", "In our tests the cohesive energies of 22 transition metals missed by 0.4 eV per atom on average, and a compound carries its elements' errors in proportion.", "In our tests the cohesive energies of Th to Cm missed by up to 1 eV per atom.", "The density takes Cm's mass number as 247.", "The states at the Fermi level are averaged over about 0.1 eV.", "A label such as Mn1 counts that element's sites, in the structure's order.", "Our list of phases has no other structure of this formula, so none was compared.", "Nearly all the compounds of Cm from which the hull is built are copies of like elements' compounds, so a missing competing phase is likelier than usual.", "Curium has no stable isotope, so this crystal is radioactive.", "r²SCAN can give a metal moments that are too large, or that the real one lacks, and can choose the wrong order."], "caution": "Some of these results are doubtful; see the notes after them.", "structure": {"cell": {"a": 12.056, "b": 3.984, "c": 9.545, "beta": 94.25}, "sites": [["Mn", "2a", 0, 0, 0], ["Mn", "2d", 0, 0.5, 0.5], ["Cm", "4i", 0.2198, 0, 0.343], ["O", "4i", 0.3277, 0, 0.5519], ["Te", "4i", 0.0561, 0, 0.7065], ["Te", "4i", 0.3517, 0, 0.943]], "relaxed_in": "r²SCAN", "before_relaxation": {"source": "a guess, made by putting other elements into another crystal's structure, with its cell estimated from like compounds, by learned potentials and a fit to DFT's volumes", "space_group": "C2/m", "cell": {"a": 12.014, "b": 4.043, "c": 9.085, "beta": 90.31}, "sites": [["Mn", "2a", 0, 0, 0], ["Mn", "2d", 0, 0.5, 0.5], ["Cm", "4i", 0.2264, 0, 0.3347], ["O", "4i", 0.3248, 0, 0.5549], ["Te", "4i", 0.0524, 0, 0.7084], ["Te", "4i", 0.3516, 0, 0.9556]]}}, "values": {"formation_energy_eV_per_atom": -1.676, "energy_above_hull_meV_per_atom": 93, "cohesive_energy_eV_per_atom": 4.55, "band_gap_eV": 0.0, "states_at_fermi_level_per_eV_per_atom": 0.22, "unenhanced_sommerfeld_coefficient_mJ_per_K2_per_mol_of_atoms": 0.52, "density_g_per_cm3": 8.33, "volume_Å3_per_atom": 22.86, "magnetic_order": "ferrimagnetic", "kind_of_order_is_decided_in_this_method": false, "net_moment_μB_per_formula_unit": 4.12, "formation_energy_with_spin_orbit_eV_per_atom": -1.66, "band_gap_with_spin_orbit_eV": 0.0, "states_at_fermi_level_with_spin_orbit_per_eV_per_atom": 0.22, "dimensions_of_bonding": 3, "is_polar": false, "nearest_neighbours_Å": {"Mn–O": 2.17, "Cm–O": 2.3, "Mn–Te": 2.7}, "neighbours": {"Mn1": "6 Te (4 at 2.70 and 2 at 2.93 Å) [MnTe₆ octahedron, angles 85 to 95°]", "Mn2": "2 O at 2.17 Å (180° apart) and 4 Te at 2.85 Å [MnO₂Te₄ octahedron]", "Cm": "3 O (1 at 2.30 and 2 at 2.32 Å) and 5 Te (1 at 3.32, 2 at 3.42 and 2 at 3.44 Å) [CmO₃Te₅ square antiprism; 1 more Te at 4.12 Å]", "O": "1 Mn at 2.17 Å and 3 Cm (1 at 2.30 and 2 at 2.32 Å)", "Te1": "3 Mn (2 at 2.85 and 1 at 2.93 Å) and 3 Cm (1 at 3.32 and 2 at 3.42 Å)", "Te2": "2 Mn at 2.70 Å (95° apart) and 2 Cm at 3.44 Å"}, "shortest_distances_of_other_pairs_Å": {"Mn–Cm": 3.59, "Cm–Cm": 3.63, "Mn–Mn": 3.98}, "lowest_mixture_of_other_formulas": [{"formula": "Cm2O2Te", "space_group": "I4/mmm", "share_of_atoms": 0.5, "formation_energy_eV_per_atom": -3.053, "structure_is_by_analogy": true}, {"formula": "MnTe", "space_group": "P4/nmm", "share_of_atoms": 0.4, "formation_energy_eV_per_atom": -0.607, "structure_is_from": "our own calculations"}, {"formula": "Te", "share_of_atoms": 0.1}], "energy_above_that_mixture_meV_per_atom": 93}, "notes_on_the_results": {"notes": ["Through its 6 Te, Mn1 shares faces with 2 Cm, edges with 2 Mn, and corners with 4 Mn (Mn–Te–Mn 127°) and 8 Cm. Through its 2 O and 4 Te, Mn2 shares faces with 2 Cm, edges with 2 Mn and 4 Cm, and corners with 4 Mn (Mn–Te–Mn 127°) and 4 Cm. Through its 3 O and 5 Te, Cm shares faces with 2 Mn and 2 Cm, edges with 2 Mn and 2 Cm, and corners with 6 Mn and 4 Cm.", "The formation energy is relative to antiferromagnetic δ-Mn (lower in r²SCAN than its usual form), antiferromagnetic distorted double hcp Cm, O₂ molecules and trigonal Te.", "The MnTe in the mixture lies 49 meV per atom below its usual form, which is in space group P6_3/mmc (COD 1537607).", "The relaxed crystal is itself among the listed phases, one built by analogy with a form of CeMnOTe₂.", "The magnetic order is undecided, since the lowest states are too close to rank with confidence.", "In its magnetic order, a distortion shifts atoms by up to 0.02 Å, which is averaged out in the structure that is given.", "Its electrons could fill whole bands, but these overlap the next by at least 1.03 eV."]}, "run_times": {"relaxation_and_ground_state": ["r²SCAN single point (10 atoms, 48 k-points, spin-polarised): 50 s on 4 vCPUs (Intel Xeon).", "r²SCAN single point, 19 runs (spin-polarised): from 25 s (10 atoms, 192 k-points, light settings) to 2.3 min (10 atoms, 432 k-points) on 16 vCPUs (Intel Xeon), summing to 23 min.", "r²SCAN relaxation, 5 runs (spin-polarised): from 2.3 min (10 atoms, 180 k-points, 4 steps) to 9.4 min (20 atoms, 84 k-points, 8 steps) on 16 vCPUs (Intel Xeon), summing to 25 min.", "r²SCAN single point with band energies (10 atoms, 432 k-points, bands at 277 k-points, spin-polarised): 4.2 min on 16 vCPUs (Intel Xeon).", "r²SCAN single point with density of states (10 atoms, 96 k-points, 768-point k-mesh for the density of states, spin-polarised): 1.8 min on 16 vCPUs (Intel Xeon).", "r²SCAN+SOC single point with density of states (10 atoms, 96 k-points, 768-point k-mesh for the density of states): 10 min on 16 vCPUs (Intel Xeon).", "Together these used 17 vCPU-hours."]}}